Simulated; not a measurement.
{"formula": "La10Se19", "space_group": "P4_2/n", "property": "point defect", "of": {"defect": "P on Se's site", "site": ["Se", "8g", 0.0708, 0.6145, 0.7492]}, "method": {"name": "HSE06 supercell at one k-point, with the atoms held where r²SCAN+rVV10 left them after a search in PBEsol, and corrected for its size", "program": "VASP 6.6.1, with our DFT code for the band gap and the permittivities, and pydefect 0.10.1 for the correction"}, "notes": ["Only the nearest neighbours are listed, so longer bonds may be left out."], "caution": "Some of these results are doubtful; see the notes after them.", "structure": {"origin_choice": 2, "cell": {"a": 9.462, "c": 17.107}, "sites": [["La", "4e", 0.75, 0.25, 0.1153], ["La", "8g", 0.043, 0.1528, 0.3795], ["La", "8g", 0.0543, 0.1482, 0.8964], ["Se", "2a", 0.25, 0.25, 0.25], ["Se", "4e", 0.75, 0.25, 0.4341], ["Se", "8g", 0.028, 0.6786, 0.2504], ["Se", "8g", 0.0486, 0.1522, 0.0736], ["Se", "8g", 0.0525, 0.1488, 0.5631], ["Se", "8g", 0.0708, 0.6145, 0.7492]], "relaxed_in": "r²SCAN+rVV10", "starting_structure": "a calculated one from the Materials Project"}, "values": {"host_band_gap_eV": 1.05}, "ground_state": {"method": "r²SCAN+rVV10", "program": "our DFT code", "energy_above_hull_meV_per_atom": 0, "magnetic_order": "none"}, "notes_on_the_results": {"notes": ["Charges from +1 to −1 were calculated, in a supercell of 58 atoms whose images lie 9.5 Å apart. There, at one mean-value k-point, away from Γ, VASP relaxed eleven defect structures with PBEsol, and then, with r²SCAN+rVV10, the best at each charge that the defect held. A relaxation stops, often at its first step in the second functional, once it is predicted to gain under 4 meV more in the first or 8 meV in the second, and that gain is counted. One that runs out of steps may have up to 50 meV left. The size correction (after Kumagai and Oba) uses a static permittivity of 16 to 29 by axis. Of three sites it is on the one that is lowest at a charge of −1, by 1.36 and 1.61 eV in PBEsol. Its other charges were started only there, and on another site its levels may differ. Of the six sites that Se has, only three were calculated.", "VASP then ran HSE06 on two of the defect's structures and on the perfect cell, with the atoms held. Those are the states that were stable in r²SCAN or might become so, and the hybrid hasn't tested any other charge. The valence-band top is the perfect cell's highest level, moved by r²SCAN's step from its k-point to the true top, and the gap of 1.0 eV is HSE06's by our DFT code.", "As the Fermi level rises through the gap, the defect's charge seems to go from +1 to −1. (+1/−1) isn't settled: at a charge of 0, not every starting structure settled in the search for a distortion that traps its hole. Whatever that state's energy, the charges +1 and −1 cross 0.41 eV above the valence-band top and 0.64 eV below the conduction-band bottom, so the acceptor level is at least that deep. The charge of +1 may not be stable at all, since the state at a charge of 0 may lie lower.", "Counting from the valence-band top, the study from r²SCAN+rVV10's energies, in the same gap, has (+1/−1) unsettled at 0.27 eV.", "At a charge of −1, it has 2 Se at 2.31 to 2.35 Å and 1 La at 2.97 Å, where Se had 2 Se at 2.51 to 2.93 Å and 1 La at 3.05 Å. At a charge of +1, it has 2 Se at 2.31 Å, where Se had 2 Se at 2.51 to 2.93 Å and 1 La at 3.05 Å (of which 1 La is now 3.28 Å away and 1 Se is now 3.49 Å away), and lies 0.6 Å off the site.", "Much of the conduction-band bottom lies on La, whose 4f levels r²SCAN+rVV10 misplaces, so the defect's levels are less sure than usual. Not every starting structure settled in the search for a distortion that traps a hole at a charge of −1, so a lower state at a charge of 0 may have been missed.", "The remaining notes are on the crystal's structure and ground state.", "At its size, the gap in r²SCAN+rVV10 is typically 20 to 40% too narrow, by our tests, and can be under half the real one."], "on_the_method": {"known_error": "Only two deep acceptors' levels were checked, which were 0.06 and 0.13 eV deeper than measured."}}, "run_times": {"this_property": ["Our DFT code, r²SCAN single point, 2 runs (58 atoms): 16 s (8 k-points) and 30 s (36 k-points) on 16 vCPUs (AMD EPYC).", "Our DFT code, r²SCAN single point with band energies, 6 runs (58 atoms, 18 k-points): from 30 s (bands at 4 k-points) to 71 s (bands at 25 k-points) on 16 vCPUs, summing to 5.2 min.", "Our DFT code, HSE06 single point with band energies (58 atoms, 4 k-points, bands at 2 k-points): 34 min on 32 vCPUs (AMD EPYC).", "Our DFT code, r²SCAN DFPT Γ-point phonons, permittivity and Born charges with their ground state (58 atoms, 18 k-points, further k-points of its own for the field's response): 15 min on 16 vCPUs (AMD EPYC).", "pydefect, finite-size charge corrections, 25 runs: 2 to 7 s each on 4 vCPUs (AMD EPYC), summing to 78 s.", "Its runs, timed or not, include those on the perfect crystal, and the semilocal search for the defect's structures."]}}